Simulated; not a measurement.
{"formula": "TeSeF", "space_group": "P-1", "property": "plasma frequency and Fermi velocity", "method": {"name": "r²SCAN+rVV10", "program": "The DFT code and BoltzTraP2 26.3.1", "known_error": "In our tests on 28 metals, its plasma frequencies missed the measured ones by 13% in the median and were mostly too high, most of all in the magnets Fe and FeSn, at 1.7 and 2.6 times the measured."}, "caution": "Some of these results are doubtful; see the notes after them.", "structure": {"cell": {"a": 3.737, "b": 6.047, "c": 7.092, "alpha": 109.96, "beta": 103.79, "gamma": 107.13}, "sites": [["Te", "2i", 0.181, 0.0879, 0.2563], ["Se", "2i", 0.5291, 0.2495, 0.7738], ["F", "2i", 0.2758, 0.6605, 0.735]], "relaxed_in": "r²SCAN+rVV10", "starting_structure": "a calculated one from the Alexandria database"}, "values": {"plasma_frequency_eV": null, "rms_fermi_velocity_1e5_m_per_s": null, "resistivity_times_mean_free_path_1e-16_ohm_m2": null}, "ground_state": {"method": "r²SCAN+rVV10", "program": "dft", "energy_above_hull_meV_per_atom": 126, "magnetic_order": "none"}, "notes_on_the_results": {"notes": ["The sums over the Fermi surface are at 300 K, without spin–orbit coupling. The plasma frequency is Drude's, unscreened. All electrons are taken to have one mean free path λ, which isn't calculated. Correlations that make electrons heavier are left out. The figures below failed a check, so they are only a guide, and aren't given as values.", "The plasma frequency is 2.13 eV at 19° from c, 0.37 at 22° from [1−1−1] and 0.24 at 25° from [110], with a root mean square of 1.26. The root-mean-square velocity is 5.09 × 10⁵ m/s. On their own k-mesh, these sums have 0.052 states per eV and atom at the Fermi level.", "The resistivity times λ is 67.0 × 10⁻¹⁶ Ω m² at 19° from c, 1200 at 22° from [1−1−1] and 2800 at 24° from [110], with a harmonic mean of 186. A product of over 999 isn't given as a value, since it is only rough, and the k-mesh's noise can make it far too low.", "These figures aren't settled: between the two densest k-meshes that were used, the lowest, the middle and the highest plasma frequency differ by 0.02, 0.02 and 0.28 eV, and their root mean square by 13%.", "These figures fail our check of the slopes at some points, where the interpolated ones are about 24% too shallow.", "The remaining notes are on the crystal's structure and ground state.", "The ground state's bands, in r²SCAN+rVV10, touch or overlap only slightly, and that functional can close a real gap."]}, "run_times": {"this_property": ["r²SCAN+rVV10 single point with band energies, 15 runs (6 atoms, 378 k-points): from 11 s (bands at 302 k-points) to 26 s (bands at 2,614 k-points) on 16 vCPUs (AMD EPYC), summing to 5.0 min.", "BoltzTraP2, band interpolation and Boltzmann transport, 3 runs (6 atoms): from 3 s (3 bands, 302 irreducible k-points) to 26 s (3 bands, 2,251 irreducible k-points) on 4 vCPUs (AMD EPYC), summing to 35 s.", "BoltzTraP2, band interpolation and Boltzmann transport, 2 runs (6 atoms, 3 bands): 76 s (6,248 irreducible k-points) and 9.4 min (13,070 irreducible k-points) on 32 vCPUs (Intel Xeon).", "Together these used 7.0 vCPU-hours."]}}